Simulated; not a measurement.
{"formula": "C2H8AgClN2O4", "space_group": "P2_1/c", "property": "refractive index and optical absorption", "method": {"name": "r²SCAN+rVV10 by independent particles, moved to HSE06's gap, without excitons, local fields, phonons or spin–orbit coupling", "program": "dft", "known_error": "In our tests on 54 crystals with direct gaps over 1.2 eV, it missed the refractive index measured below the gap by 3% on average, while Abbe numbers were about a quarter too high, and absorption near the edge was often only half the measured."}, "notes": ["Local fields would lower the index and the absorption most for light polarised perpendicular to its layers. In our tests on four layered semiconductors, that index less the one within the layers was 0.2 to 0.6 too high, so a large birefringence may be half the real one, and a small one many times too small or of the wrong sign.", "The remaining notes are on the crystal's structure and ground state.", "r²SCAN+rVV10 puts Cu's and Ag's filled d levels too high, so such a compound's gap is typically 0.6 to 1.1 eV too narrow, and can close."], "structure": {"cell": {"a": 8.41, "b": 9.639, "c": 9.71, "beta": 124.12}, "sites": [["Ag", "4e", 0.1829, 0.0846, 0.1202], ["C", "4e", 0.3488, 0.1659, 0.9166], ["C", "4e", 0.3647, 0.1874, 0.477], ["O", "4e", 0.0525, 0.6518, 0.9652], ["O", "4e", 0.1836, 0.7048, 0.2481], ["O", "4e", 0.3004, 0.6804, 0.6065], ["O", "4e", 0.3696, 0.5813, 0.1742], ["N", "4e", 0.1852, 0.0903, 0.8996], ["N", "4e", 0.2037, 0.0992, 0.3512], ["H", "4e", 0.06, 0.1295, 0.801], ["H", "4e", 0.078, 0.1367, 0.3296], ["H", "4e", 0.1907, 0.5102, 0.3696], ["H", "4e", 0.219, 0.0043, 0.4033], ["H", "4e", 0.336, 0.1652, 0.798], ["H", "4e", 0.371, 0.1875, 0.5928], ["H", "4e", 0.4801, 0.1113, 0.0077], ["H", "4e", 0.4983, 0.1428, 0.5037], ["Cl", "4e", 0.2271, 0.6897, 0.1226]], "relaxed_in": "r²SCAN+rVV10", "starting_structure": "a measured one from the Crystallography Open Database"}, "values": {"refractive_index_at_long_wavelengths": 1.69, "electronic_permittivity": 2.84, "refractive_index_at_589_nm": 1.71, "refractive_index_at_589_nm_by_polarisation": {"along b": 1.7, "along c": 1.7, "perpendicular to the bc plane": 1.71}, "birefringence_at_long_wavelengths": 0.009, "birefringence_at_589_nm": 0.011, "abbe_number": 52, "onset_of_direct_absorption_at_1_per_μm_eV": 5.25, "onset_above_band_gap_eV": 0.11, "onset_of_direct_absorption_at_10_per_μm_eV": 5.55, "direct_absorption_at_589_nm_per_μm": 0, "efficiency_of_an_ideal_solar_cell_0.5_μm_thick_by_direct_absorption_percent": 0.0}, "ground_state": {"method": "r²SCAN+rVV10", "program": "dft", "energy_above_hull_meV_per_atom": 617, "magnetic_order": "none"}, "notes_on_the_results": {"notes": ["Every transition is moved up by 1.17 eV, which makes the least direct gap 5.23 eV, as in HSE06. The band gap in HSE06 is 5.15 eV, and without phonons nothing is absorbed between the two.", "The transition across r²SCAN+rVV10's least direct gap, at Γ, is weak: its Kane energy 2|p|²/m is 0.05 eV, as a mean over polarisations. The first transition at that point whose mean Kane energy is 1 eV or more lies 2.08 eV higher.", "Some polarisation reaches 1 per μm at 5.23 eV, and at 6.40 eV all of them do, a spread of 1.17 eV. The first polarisation lies along b and the last along c, 90° apart. In between, the strongest absorption falls back to 1.9 per μm, at 6.00 eV.", "Up to 12 eV, the mean ε₂, smoothed by 0.1 eV, has peaks of 1.1 at 5.6 eV, 0.47 at 6.4 eV, 1.8 at 7.9 eV and 3.2 at 9.8 eV.", "The onsets share the error of HSE06's gap. In our tests on crystals other than halides to which it gave 4 to 6 eV, HSE06 missed 14 measured band gaps by 0.4 eV on average, nearly always too narrow, and 28 edges of absorption by as much, either way.", "The remaining notes are on the crystal's structure and ground state.", "Its volume ends 7% smaller than in the measured structure from which it began. The calculation leaves out thermal and zero-point expansion."]}, "run_times": {"this_property": ["HSE06 single point with band energies (72 atoms, 8 k-points, bands at 4 k-points): 31 s on 32 vCPUs (AMD EPYC).", "r²SCAN+rVV10 single point with independent-particle optics (72 atoms, 36 k-points, 316 bands, k·p interpolation between the k-points): 71 s on 16 vCPUs (AMD EPYC).", "r²SCAN+rVV10 single point with independent-particle optics (72 atoms, 36 k-points, 1 k-point for the optics, 105 empty bands): 34 s on 16 vCPUs (AMD EPYC).", "Together these used 45 vCPU-minutes."]}}